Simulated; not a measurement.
{"formula": "Cu2MgSiS4", "space_group": "I-42m", "property": "band gap", "method": {"name": "HSE06, without phonons or spin–orbit coupling, but for the values that name the coupling", "program": "dft", "known_error": "In our tests on 80 compounds of Cu or Ag, HSE06 missed the measured gap by 0.35 eV on average, and was usually too narrow."}, "structure": {"cell": {"a": 5.391, "c": 10.228}, "sites": [["Cu", "4d", 0, 0.5, 0.25], ["Mg", "2a", 0, 0, 0], ["Si", "2b", 0, 0, 0.5], ["S", "8i", 0.2249, 0.2249, 0.3742]], "relaxed_in": "r²SCAN", "starting_structure": "a calculated one from the Open Quantum Materials Database"}, "values": {"band_gap_eV": 2.98, "gap_type": "direct", "valence_top_at": "Γ", "conduction_bottom_at": "Γ", "least_direct_gap_eV": 2.98, "band_gap_with_spin_orbit_eV": 2.96}, "measured": ["Measured on MgCu2SiS4 (Pmn21): band gap 3.2 eV (powder, UV/Vis/NIR diffuse reflectance).", "Measured on Cu2MgSiS4 (orthorhombic, Pmn21): band gap 3.2 eV."], "ground_state": {"method": "r²SCAN", "program": "dft", "energy_above_hull_meV_per_atom": 3, "band_gap_eV": 2.12, "magnetic_order": "none"}, "notes_on_the_results": {"notes": ["The gap with spin–orbit coupling is HSE06's, less the 0.02 eV that the coupling takes from the gap in r²SCAN on this structure."]}, "run_times": {"this_property": ["HSE06 single point with band energies (8 atoms, 75 k-points, bands at 4 k-points): 23 s on 16 vCPUs (AMD EPYC).", "r²SCAN+SOC single point with band energies (8 atoms, 75 k-points, with a search for the band edges over many further k-points): 14 s on 16 vCPUs (AMD EPYC).", "Together these used 9.9 vCPU-minutes.", "Of these, the runs added for a study of the band edges with spin–orbit coupling (methods run: r²SCAN+SOC) used 3.7 vCPU-minutes.", "A calculation may also rest on runs that weren't added for it."]}}